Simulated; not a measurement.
{"formula": "(NH4)2TiP4O13", "space_group": "P-1", "property": "spin–orbit splittings at the band edges", "method": {"name": "r²SCAN with spin–orbit coupling", "program": "dft", "known_error": "In our tests on 11 semiconductors with no atom heavier than tellurium, r²SCAN's split-off energies were typically 5% under the measured ones (in Carrier and Wei, arXiv:cond-mat/0403409), while its gaps are usually too narrow, and its spin splittings have had only one test against measurement (Sakano et al., arXiv:1205.3005)."}, "notes": ["The bands, and so the gap, were made self-consistent with spin–orbit coupling, with no atom moved.", "The crystal has an inversion, which with time reversal keeps every level twofold, so no band's spins are split.", "The remaining notes are on the crystal's structure and ground state.", "In a wide-gap oxide of Ti, V, Nb, Ta, Mo or W, the gap in r²SCAN+rVV10 is typically 0 to 15% below the measured edge of absorption, by our tests."], "structure": {"cell": {"a": 5.052, "b": 7.901, "c": 14.753, "alpha": 83.38, "beta": 83.65, "gamma": 80.92}, "sites": [["N", "2i", 0.1795, 0.2377, 0.4943], ["N", "2i", 0.2392, 0.1659, 0.9658], ["H", "2i", 0.2377, 0.1146, 0.5247], ["H", "2i", 0.2141, 0.2454, 0.9068], ["H", "2i", -0.0134, 0.2851, 0.5201], ["H", "2i", 0.1894, 0.2348, 0.4251], ["H", "2i", 0.2678, 0.0396, 0.9509], ["H", "2i", 0.0646, 0.1855, 0.0093], ["H", "2i", 0.3202, 0.3095, 0.5088], ["H", "2i", 0.4032, 0.1876, 0.9962], ["Ti", "2i", 0.0473, 0.4417, 0.2395], ["P", "2i", 0.1812, 0.8311, 0.212], ["P", "2i", 0.1839, 0.9128, 0.6888], ["P", "2i", 0.3875, 0.7214, 0.8577], ["P", "2i", 0.4762, 0.5961, 0.344], ["O", "2i", 0.0235, 0.2107, 0.2992], ["O", "2i", 0.0237, 0.0996, 0.7046], ["O", "2i", 0.0643, 0.6774, 0.1866], ["O", "2i", 0.2263, 0.5832, 0.8367], ["O", "2i", 0.2218, 0.4661, 0.6647], ["O", "2i", 0.2328, 0.9645, 0.1376], ["O", "2i", 0.2897, 0.8011, 0.9444], ["O", "2i", 0.3254, 0.4589, 0.3147], ["O", "2i", 0.3141, 0.3518, 0.1459], ["O", "2i", 0.3465, 0.9266, 0.6001], ["O", "2i", 0.3617, 0.8699, 0.7727], ["O", "2i", 0.367, 0.6581, 0.4336], ["O", "2i", 0.4429, 0.754, 0.2619]], "relaxed_in": "r²SCAN+rVV10", "starting_structure": "a calculated one from the Materials Project"}, "values": {"r²SCAN_gap_without_the_coupling_eV": 3.46, "r²SCAN_gap_with_the_coupling_eV": 3.46, "valence_top_at": "Γ", "conduction_bottom_at": "Γ", "valence_spin_splitting_meV": 0, "valence_spin_splitting_coefficient_α_eV_Å": 0, "conduction_spin_splitting_meV": 0, "conduction_spin_splitting_coefficient_α_eV_Å": 0}, "ground_state": {"method": "r²SCAN+rVV10", "program": "dft", "energy_above_hull_meV_per_atom": 0, "magnetic_order": "none"}, "notes_on_the_results": {"notes": ["Without the coupling, neither edge is a threefold level that lies clear of the other bands, so no split-off energy is given."]}, "run_times": {"this_property": ["r²SCAN single point, 2 runs (56 atoms): 10 s (20 k-points) and 28 s (80 k-points) on 16 vCPUs (AMD EPYC).", "r²SCAN single point with band energies, 2 runs (56 atoms, 20 k-points): 9 s (bands at 15 k-points) and 35 s (bands at 70 k-points) on 16 vCPUs (AMD EPYC).", "r²SCAN+SOC single point with band energies (56 atoms, 20 k-points, with a search for the band edges over many further k-points): 22 s on 16 vCPUs (AMD EPYC).", "Together these used 28 vCPU-minutes."]}}